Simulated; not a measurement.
{"formula": "Ti2RhAl3", "space_group": "P6_3/mmc", "property": "electric field gradients and quadrupole couplings", "method": {"name": "r²SCAN", "program": "dft", "known_error": "In our tests on 74 crystals, none a known magnet or with a U, 83 quadrupole couplings lay typically 10% from the measured ones, but small ones can be far off, and in four salts with nearly degenerate d orbitals Fe's Mössbauer splittings were mostly 1.6 to 3 times too large."}, "notes": ["The gradients are for atoms at rest. Vzz is the tensor's principal value of largest size. A coupling is the size of eQVzz/h, for the isotope's tabulated quadrupole moment Q (Stone, IAEA, INDC(NDS)-0833, 2021).", "The gradients are those of the magnetic state, whose order, uneven filling of the orbitals or slight distortion can give a site a gradient or an asymmetry that the structure's symmetry forbids. Where it makes a site's atoms differ, the largest is given. An NQR line leaves out the hyperfine field of that order, which would split it.", "The remaining notes are on the crystal's structure and ground state.", "r²SCAN can give a metal moments that are too large, or that the real one lacks, and can choose the wrong order."], "caution": "Some of these results are doubtful; see the notes after them.", "structure": {"cell": {"a": 5.172, "c": 8.024}, "sites": [["Ti", "4f", "1/3", "2/3", 0.0657], ["Rh", "2a", 0, 0, 0], ["Al", "6h", 0.8312, 0.6624, 0.25]], "relaxed_in": "r²SCAN", "starting_structure": "a calculated one from the Alexandria database"}, "values": {"sites": {"Ti": {"Vzz_1e21_V_per_m2": 0.15, "asymmetry": 0.0, "isotope": "49Ti", "quadrupole_coupling_size_MHz": 0.912, "highest_NQR_line_MHz": 0.195}, "Rh": {"Vzz_1e21_V_per_m2": 1.72, "asymmetry": 0.0}, "Al": {"Vzz_1e21_V_per_m2": -1.36, "asymmetry": 0.5, "Vzz_axis": "along c", "isotope": "27Al", "quadrupole_coupling_size_MHz": 4.8, "highest_NQR_line_MHz": 1.38}}}, "ground_state": {"method": "r²SCAN", "program": "dft", "energy_above_hull_meV_per_atom": 39, "magnetic_order": "ferromagnetic"}, "notes_on_the_results": {"notes": ["By Löwdin's projections, Al's p orbital along the axis of Vzz holds 0.96 electrons, and the two across it 0.79 each on average. These counts move charge from anions to cations, so they compare only between sites with like neighbours, and to about 0.03 electron. In our tests an imbalance of under 0.2 electron followed the gradient poorly.", "At Ti and Rh, a coarser mesh of k-points may change the gradient by up to a quarter, or by 0.04 × 10²¹ V/m² where it is small."]}, "run_times": {"this_property": ["r²SCAN single point with electric field gradients, 2 runs (12 atoms, spin-polarised): 10 s (600 k-points) and 26 s (1,152 k-points) on 16 vCPUs.", "r²SCAN single point (12 atoms, 600 k-points, spin-polarised): 21 s on 16 vCPUs (Intel Xeon).", "Together these used 15 vCPU-minutes."]}}